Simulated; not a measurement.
{"formula": "Ta5Mo4Ni", "space_group": "P4/mmm", "property": "magnetic ground state among collinear orders", "method": {"name": "r²SCAN", "program": "dft", "known_error": "On metals of V to Ni other than oxides and halides in our tests, it told rightly whether a magnet has a net moment or is an antiferromagnet in 82 of 96, made strong magnets' net moments 14% too large on average, and gave moments to 13 of 22 that have no magnetic order. Its competing phases and elements may have used any of our builds. Put on one zero, their energies agreed within 0.13 meV per atom in nine of ten, but about one magnetic run in fifty ended in another state."}, "notes": ["The moments are spins alone, and a site's is that within a sphere whose radius is about 0.4 of its atom's shortest bond.", "The values with spin–orbit coupling rest on a further run, with no atom moved and the spins started along c. All the others leave it out.", "Plain r²SCAN's moments in the antiferromagnetic metals that we tested were about right where the measured ones are large, but 1 to 2 μB too high where those are about 2 μB or less. Plain r²SCAN also gives moments, small or large, to many metals that have no magnetic order."], "caution": "Some of these results are doubtful; see the notes after them.", "values": {"magnetic_order": "antiferromagnetic", "kind_of_order_is_decided_in_this_method": true, "net_moment_μB_per_formula_unit": 0.0, "site_moments_μB": {"Ni": [0.53, -0.53]}, "with_spin_orbit": {"sizes_of_spin_moments_μB": {"Ni": 0.5}}, "without_it_on_the_same_k_points": {"sizes_of_spin_moments_μB": {"Ni": 0.52}}, "list_of_orders": [{"order": "the ground state's order (spins opposed in all of the Ni–Ni pairs at 3.22 Å and all at 15.66 Å)", "energy_meV_per_magnetic_atom": -22}, {"order": "spins opposed in all of the Ni–Ni pairs at 3.22 Å and none at 15.66 Å", "energy_meV_per_magnetic_atom": -21}, {"order": "no moments", "energy_meV_per_magnetic_atom": 0}]}, "structure": {"cell": {"a": 3.216, "c": 15.691}, "sites": [["Ta", "1a", 0, 0, 0], ["Ta", "2g", 0, 0, 0.2051], ["Ta", "2g", 0, 0, 0.4053], ["Mo", "2h", 0.5, 0.5, 0.1023], ["Mo", "2h", 0.5, 0.5, 0.3084], ["Ni", "1d", 0.5, 0.5, 0.5]], "relaxed_in": "r²SCAN", "starting_structure": "a calculated one from the Alexandria database"}, "ground_state": {"method": "r²SCAN", "program": "dft", "energy_above_hull_meV_per_atom": 41}, "notes_on_the_results": {"notes": ["By their coarse meshes of k-points, the list's energies can be several meV off.", "Spins are opposed in all of the Ni–Ni pairs at 3.22 Å and in none at 4.55 Å. The spins form alternating (111) layers, 2.3 Å apart. Only some starts reach its moments, and DFT often gives such a metal moments that the real one lacks, so this one's may not be real.", "This is the lowest state found from nine collinear starts. The list's distances and energies, per Ni, are from rougher runs with fewer k-points, on the structure relaxed from parallel spins. With the two compared states relaxed and with the full k-points, this state lies 17.3 meV per Ni below the state without moments."]}}